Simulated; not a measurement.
{"formula": "BaZn2F6", "space_group": "P-31m", "property": "surface energy and band edges", "of": {"face": "(1 1 -2 0)", "termination": "2 F, with F at 0.38 Å beneath it as cut"}, "method": {"name": "r²SCAN on a slab, with HSE06 for the band edges that are marked so", "program": "dft", "known_error": "In our tests on ten faces, ionisation energies were on average 0.4 eV off in HSE06 and 0.8 in r²SCAN, and up to 1.1 and 1.7 too low (MgO), and seven faces' affinities 0.3 and 0.4 eV off on average, and up to 0.9 and 1.2; the surface energy is untested."}, "notes": ["The cut breaks 7.7 Zn–F (2.03 Å) and 3.9 Ba–F (2.62 Å) bonds per nm², for the two new faces together.", "The slab is bare and stoichiometric. A learned potential (PET-OMat) chose its cut and starting positions, from which r²SCAN relaxed it, with its middle held. A reconstruction may have been missed.", "The remaining notes are on the crystal's structure and ground state.", "The gap of a halide in r²SCAN is typically 25 to 35% too narrow, by our tests."], "structure": {"cell": {"a": 5.37, "c": 5.565}, "sites": [["Ba", "1a", 0, 0, 0], ["Zn", "2d", "1/3", "2/3", 0.5], ["F", "6k", 0.3799, 0, 0.2948]], "relaxed_in": "r²SCAN", "starting_structure": "a calculated one from the Alexandria database", "slab": {"atoms": 54, "thickness_A": 16.1, "surface_cell": {"a": 5.56, "b": 9.3, "gamma": 90.0}}}, "values": {"surface_energy_J_per_m2": 0.55, "ionisation_energy_eV": 7.79, "electron_affinity_eV": 2.41, "ionisation_energy_hse06_eV": 9.13, "electron_affinity_hse06_eV": 2.01, "gap_at_face_eV": 5.37, "tensile_surface_stress_averaged_over_directions_N_per_m": 0.4, "outer_atoms_move_out_from_slab_middle_A": {"F": -0.15}}, "ground_state": {"method": "r²SCAN", "program": "dft", "energy_above_hull_meV_per_atom": 24, "magnetic_order": "none"}, "run_times": {"this_property": ["The learned potential PET-OMat, first guess at the structure, which DFT may not use (9 atoms): 8 s on 4 vCPUs (AMD EPYC).", "The learned potential PET-OMat, screening and relaxations of candidate slabs, 3 runs (at most 128 atoms): from 75 s (1 face) to 15 min (13 faces) on 16 vCPUs (AMD EPYC), summing to 18 min.", "r²SCAN relaxation in a fixed cell, 8 runs (cell with vacuum): from 12 s (45 atoms, 9 k-points, 4 steps) to 48 s (90 atoms, 6 k-points, 6 steps) on 16 vCPUs (AMD EPYC), summing to 3.1 min.", "r²SCAN single point, 8 runs (cell with vacuum): from 9 s (27 atoms, 12 k-points) to 33 s (90 atoms, 8 k-points) on 16 vCPUs (AMD EPYC), summing to 2.2 min.", "r²SCAN single point, 8 runs: from 7 s (9 atoms, 108 k-points) to 25 s (27 atoms, 16 k-points, cell with vacuum) on 4 vCPUs (AMD EPYC), summing to 1.9 min.", "r²SCAN single point with band energies, 4 runs (cell with vacuum): from 34 s (45 atoms, 12 k-points, bands at 29 k-points) to 82 s (90 atoms, 8 k-points, bands at 22 k-points) on 16 vCPUs (AMD EPYC), summing to 3.3 min.", "r²SCAN single point with band energies (9 atoms, 4×4×4 k-mesh, bands at 1 k-point): 4 s on 4 vCPUs (AMD EPYC).", "HSE06 single point with band energies (9 atoms, 4×4×4 k-mesh, bands at 1 k-point): 12 s on 16 vCPUs (AMD EPYC).", "HSE06 single point, 4 runs (cell with vacuum): from 18 s (27 atoms, 9 k-points) to 94 s (54 atoms, 6 k-points) on 16 vCPUs (AMD EPYC), summing to 2.9 min.", "Together these used 8.2 vCPU-hours.", "These runs were for 4 cuts of its faces together."]}}